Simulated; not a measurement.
{"property": "binding of a point defect to a dislocation", "host": "CdTe", "host_structure": "zinc-blende", "dislocation": "perfect screw dislocation", "burgers_vector": "1/2⟨110⟩, 4.64 Å long", "line": "⟨110⟩", "form": "shuffle set, in the middle of a six-membered ring (rings as seen along the line)", "defect": "interstitial Cu", "series": ["Interstitials at the perfect screw dislocation (shuffle set) in CdTe, by defect", "Interstitial Cu at the dislocations of CdTe, by dislocation"], "definition": "The defect's energy in the perfect crystal less that at its best place found at the core, each over the same cell without it, so that a positive value means attraction. The defect is defined by the atoms added and removed, and may take any shape. The main value has the Fermi level at the middle of each method's own gap, and on each side the charge that HSE06 makes stable there, among those found. The cores' own bands keep their filling.", "cell": "A periodic cell of 576 atoms, 18.5 Å long along the line, has two straight dislocations of opposite sign. Each lies 23 Å from the nearest other, and the cell was strained to cancel its mean stress, except along the line. They were begun undissociated, and the cell is too small for widely split partials. One dislocation takes the defect.", "method": "Plane-wave PAW DFT in our DFT code, at 0 K, with no vibrations or spin–orbit coupling. Every run has a cutoff of 330 eV (the middle of its fade, and below the program's default for many elements), with our DFT code's larger frozen core for Cd and Te, and Gaussian smearing of 0.01 eV. r²SCAN relaxed the structures, at its own lattice. The values in HSE06 and a dielectric-dependent r²SCAN hybrid (13.3% exact exchange, which is 1/ε∞ in r²SCAN) are single points on those. Each supercell's energy follows our DFT code's search for lower electronic states, magnetic ones included. The reference is a perfect supercell of 576 atoms with the same length along the line. Forces are under 0.02 eV/Å, at the k-point (¼, ¼, ¼). Charged cells have Kumagai and Oba's correction, with r²SCAN's static permittivity (a mean of 10.7), and the two cells are aligned by the potential at the atoms farthest from the cores. A charge counts only where our own test finds its carriers bound to the defect, and not spread through the cell or along a core. A carrier that only a hybrid's own relaxation would trap is missed.", "search": "At the core the learned potential PET-MAD made 96 relaxations, from unlike hollows and other places and from random leaps. At each charge of the main search another learned potential relaxed 76 starts. In 128 more in all, the interstitial had changed places with a near atom. DFT relaxed 20 structures: the lowest of those, and at other charges its own lowest. The perfect crystal was searched likewise, with 10 in DFT.", "known_errors": "This kind of calculation missed its small check against measurements. In Si, r²SCAN binds neutral O 44% and neutral B 90% more strongly than measured, and neutral Au 53% more weakly, though measurements average over sites. A weaker check of sites, mostly against images of nitride alloys, passed with 9 of 10: in eight cases in GaN, AlN and diamond (four from one experiment) r²SCAN puts the solute on the observed side of the core, as its size alone would, and in GaN it picks the dislocation that gathers more Al, but not the one that gathers more Mg. Binding energies in other hosts, and the charge levels, are unchecked. In 15 repeats, a cell with 1.8 times the atoms changed r²SCAN's binding by 0.025 eV (3%) on average, and by up to 0.08 eV (20%) for a charged dopant in GaAs. In 5, a longer line changed it by 0.016 eV (1%) on average. In 29 random cases, two searches from different seeds, one twice as wide and neither with exchanges of atoms, gave main values within 0.05 eV in 25. For a vacancy and an interstitial in SiC they differed by 0.6 and 0.7 eV (19 and 66%). In 6 cases the energy at some charge differed by over 0.1 eV, so the other charges and the levels are less sure. On 67 bindings in 14 semiconductors, r²SCAN in VASP differed by 0.024 eV (2%) on average, and at most by 0.18 eV (43%), for Cu in InP. That leaves out five in which VASP ended in another spin state, and those in which it gave no value. In 58 tests of r²SCAN, PBEsol and RPBE on small cells, these settings gave forces within 0.5% of those at 600 eV with the default cores.", "doubts": ["Some of these results are doubtful; see the notes after them."], "charge": {"at_the_core": 1, "in_the_perfect_crystal": 1}, "binding_energy_eV": {"r²SCAN": 0.53, "HSE06": 0.73, "dielectric-dependent r²SCAN hybrid": 0.69}, "agreement": "All find attraction. They span 0.20 eV, or 31% of their mean size.", "by_charge": {"+3": {"r²SCAN at the core": "leaves holes in a band", "r²SCAN in the perfect crystal": "leaves holes in a band"}, "+2": {"r²SCAN at the core": "3 Te + 1 Cd at 2.49–2.72 Å, 1.0 μB, but not stable while the clean core is neutral, so the core itself may hold these carriers", "r²SCAN in the perfect crystal": "not calculated"}, "+1": {"r²SCAN at the core": "2 Te + 1 Cd at 2.45–2.82 Å, 0.0 μB", "r²SCAN in the perfect crystal": "3 Te + 3 Cd at 2.64–2.92 Å, 0.0 μB", "binding_eV": {"r²SCAN": 0.53, "HSE06": 0.73}}, "0": {"r²SCAN at the core": "3 Te + 2 Cd at 2.54–2.62 Å, 1.0 μB, but not stable while the clean core is neutral, so the core itself may hold these carriers", "r²SCAN in the perfect crystal": "leaves electrons in a band"}, "−1": {"r²SCAN at the core": "2 Cd + 3 Te at 2.52–2.59 Å, 0.0 μB, but not stable while the clean core is neutral, so the core itself may hold these carriers", "r²SCAN in the perfect crystal": "leaves electrons in a band"}}, "charge_levels": {"about": "Transitions between the charges that count, in eV above the perfect crystal's valence edge, so with no shallow, hydrogen-like ones. HSE06 has only the charges that r²SCAN makes stable in or near its gap, at the core or in the crystal. The core's are given only within the window in which the clean core stays neutral, as judged by the clean array's bands and by opening a bond to trap two carriers. Here it's narrowed by a deeper trap, which separate runs found by relaxing a guest's charged form without the guest.", "r²SCAN": {"crystal's_gap": 1.17, "in_the_perfect_crystal": "none found", "window": [0.12, 1.07], "at_the_core": "none found", "binding_eV_with_the_Fermi_level_at_the_window's_ends": [0.53, 0.53]}, "HSE06": {"crystal's_gap": 1.52, "in_the_perfect_crystal": "none found", "window": [0.25, 1.41], "at_the_core": "none found", "binding_eV_with_the_Fermi_level_at_the_window's_ends": [0.73, 0.73]}}, "by_place": {"about": "r²SCAN's binding at each unlike place that it relaxed, with the charge +1 there and in the perfect crystal.", "columns": ["x from the core's middle (Å)", "y", "the clean site's volume (% over the crystal's)", "nearest atoms", "binding (eV)"], "rows": [[2.8, -2.2, -1.3, "2 Te + 1 Cd at 2.45–2.82 Å", 0.53], [-0.9, -1.9, -0.6, "2 Te + 2 Cd at 2.45–2.90 Å", 0.45], [0.7, -0.5, -1.4, "3 Te + 2 Cd at 2.51–2.73 Å", 0.44], [1.4, 1.5, -0.7, "2 Te + 2 Cd at 2.44–2.87 Å", 0.43], [-0.6, 0.4, -0.9, "3 Te + 3 Cd at 2.57–2.77 Å", 0.34], [3.3, 0.6, -0.9, "3 Te + 2 Cd at 2.55–2.75 Å", 0.2]]}, "structures_in_r²SCAN": {"about": "Of the main states. Atoms are given in Å from the guest, with z along the line, and at the core y normal to {111}. The crystal's nearest neighbours are 2.84 Å apart. An interstitial's clean site is the six nearest atoms of the clean cell. A Löwdin charge depends on its basis, and suits only a comparison of the two places.", "clean_core": {"period_ang": 4.64, "in_9.27_ang_of_line": {"rings_of_3_4_5_or_7_atoms": {}, "atoms_without_their_four_usual_neighbours": {}}, "shortest_and_longest_bonds_ang": {"Cd–Te": [2.8, 3.01]}, "least_and_greatest_bond_angle_deg": [89, 134]}, "at_the_core": {"ang_from_the_core's_middle": 3.6, "clean_site's_Voronoi_volume_percent_over_the_crystal's": -1.3, "electron's_potential_energy_at_the_clean_site_over_the_far_atoms'_eV": -0.02, "nearest_atoms": "2 Te + 1 Cd at 2.45–2.82 Å", "host_atoms_that_moved_over_0.3_bonds": 7, "Lowdin_charge_e": 0.41, "moment_added_to_the_cell_muB": 0.0, "charge_correction_eV": 0.04, "atoms": ["Cu 0.00 0.00 0.00", "Te 0.09 0.09 2.44", "Te 0.13 0.05 -2.45", "Cd -2.19 1.31 1.19", "Cd 0.10 -2.66 1.70", "Cd 2.71 1.22 -2.26", "Te -3.65 0.32 -1.04", "Cd 2.70 1.22 2.40", "Te 1.43 -3.62 -0.58", "Te 4.01 0.24 0.07", "Cd 0.11 -2.73 -2.96", "Cd -2.23 1.22 -3.50", "Te -2.60 -3.51 1.34", "Te -1.72 4.10 1.25", "Cd -3.91 -2.54 -1.00", "Cd 4.06 -2.59 -0.28", "Te 2.40 3.98 -1.55", "Cd 1.03 4.92 0.83"]}, "in_the_perfect_crystal": {"nearest_atoms": "3 Te + 3 Cd at 2.64–2.92 Å", "host_atoms_that_moved_over_0.3_bonds": 0, "Lowdin_charge_e": 0.5, "moment_added_to_the_cell_muB": 0.0, "charge_correction_eV": 0.06, "atoms": ["Cu 0.00 0.00 0.00", "Te 2.12 1.30 -0.90", "Te -0.52 -2.43 -0.90", "Te -1.84 1.30 1.38", "Cd 2.26 -1.60 -0.90", "Cd 0.87 2.34 1.51", "Cd -1.92 -1.60 1.51", "Te -1.88 1.33 -3.24", "Cd 0.79 2.28 -3.26", "Cd -1.89 -1.51 -3.26", "Cd -3.23 2.28 -0.95", "Te 2.18 1.31 3.77", "Te -0.51 -2.49 3.77", "Te 3.52 -2.49 1.45", "Cd 2.17 -1.54 3.76"]}}, "notes_on_the_results": {"doubts": ["Atoms over two bonds from the defect moved by up to 1.6 Å, so the core has shifted or been rebuilt, and the value holds for one defect in each 19 Å of line."]}, "run_times": ["r²SCAN relaxation of the host alone in the dipole's cell, with a search for lower electronic states, in our DFT code (576 atoms): 68 s on one H100.", "a search of a defect's sites and shapes, with the learned potential PET-MAD, 2 runs (576 atoms): 210 to 395 s each on 16 vCPUs (AMD EPYC, Intel Xeon).", "r²SCAN relaxation of the defect in the dipole's cell, with a search for lower electronic states, in our DFT code, 20 runs (577 atoms): 85 to 410 s each on one H100.", "relaxations with a learned potential, and not DFT, 12 runs (577 atoms): 6 to 42 s each on one shared H100.", "r²SCAN relaxation of the host after the guest has left, in the dipole's cell, with a search for lower electronic states, in our DFT code, 4 runs (576 atoms): 86 to 101 s each on one H100.", "HSE06 single point of the defect in the dipole's cell, with a search for lower electronic states, in our DFT code, 4 runs (577 atoms): 202 to 276 s each on one H100.", "HSE06 single point of the host alone in the dipole's cell, with a search for lower electronic states, in our DFT code (576 atoms): 155 s on one H100.", "r²SCAN relaxation of carriers that the clean core traps, in the dipole's cell, with a search for lower electronic states, in our DFT code (576 atoms): 76 s on one H100.", "r²SCAN relaxation of carriers that the clean core traps, in the dipole's cell, with a search for lower electronic states, in our DFT code (576 atoms): 81 s on one H200.", "dielectric-dependent r²SCAN hybrid single point of the defect in the dipole's cell, with a search for lower electronic states, in our DFT code (577 atoms): 263 s on one H100.", "dielectric-dependent r²SCAN hybrid single point of the host alone in the dipole's cell, with a search for lower electronic states, in our DFT code (576 atoms): 225 s on one H100.", "r²SCAN relaxation of the host alone in the perfect supercell, with a search for lower electronic states, in our DFT code (576 atoms): 61 s on one H100.", "r²SCAN relaxation of the defect in the perfect supercell, with a search for lower electronic states, in our DFT code, 10 runs (577 atoms): 89 to 117 s each on one H100.", "HSE06 single point of the defect in the perfect supercell, with a search for lower electronic states, in our DFT code (577 atoms): 203 s on one H100.", "HSE06 single point of the host alone in the perfect supercell, with a search for lower electronic states, in our DFT code (576 atoms): 135 s on one H200.", "dielectric-dependent r²SCAN hybrid single point of the defect in the perfect supercell, with a search for lower electronic states, in our DFT code (577 atoms): 257 s on one H100.", "dielectric-dependent r²SCAN hybrid single point of the host alone in the perfect supercell, with a search for lower electronic states, in our DFT code (576 atoms): 201 s on one H200."]}